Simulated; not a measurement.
{"formula": "C16H12CuN4O4", "space_group": "C2/c", "property": "magnetic ground state among collinear orders", "method": {"name": "r²SCAN+rVV10", "program": "dft", "known_error": "On insulators without a U in our tests, it told rightly whether a magnet has a net moment or is an antiferromagnet in 124 of 135, missed measured ordered moments by 0.4 μB on average, and gave an order to 9 of 22 that really have none. Its competing phases and elements may have used any of our builds. Put on one zero, their energies agreed within 0.13 meV per atom in nine of ten, but about one magnetic run in fifty ended in another state."}, "notes": ["The moments are spins alone, and a site's is that within a sphere whose radius is about 0.4 of its atom's shortest bond.", "A label such as O1 counts that element's sites, in the structure's order.", "r²SCAN binds monovalent Cu in oxides too weakly against divalent Cu and the metal, by about 0.1 eV for each Cu atom in our test against measurement. So it makes Cu₂O unstable against CuO and Cu, though the real one is stable.", "Without a U, the gap in r²SCAN+rVV10 of a compound with moments on an open d shell can be several times too narrow."], "caution": "Some of these results are doubtful; see the notes after them.", "structure": {"cell": {"a": 15.781, "b": 11.217, "c": 8.209, "beta": 94.31}, "sites": [["Cu", "4e", 0, 0.166, 0.25], ["C", "8f", 0.0406, 0.0247, 0.9629], ["C", "8f", 0.0574, 0.3595, 0.473], ["C", "8f", 0.1133, 0.4401, 0.5537], ["C", "8f", 0.1612, 0.2931, 0.3184], ["C", "8f", 0.1971, 0.4488, 0.5134], ["C", "8f", 0.2004, 0.1491, 0.684], ["C", "8f", 0.2229, 0.3732, 0.392], ["C", "8f", 0.2177, 0.2382, 0.7953], ["O", "8f", 0.0718, 0.0366, 0.3536], ["O", "8f", 0.0697, 0.1215, 0.0173], ["N", "8f", 0.0801, 0.2865, 0.3545], ["N", "8f", 0.1988, 0.2264, 0.2063], ["H", "8f", 0.0077, 0.3512, -0.0049], ["H", "8f", 0.0904, 0.4944, 0.6503], ["H", "8f", 0.1405, 0.1039, 0.663], ["H", "8f", 0.167, 0.1671, 0.1297], ["H", "8f", 0.1763, 0.2805, 0.8765], ["H", "8f", 0.2415, 0.5098, 0.5774]], "relaxed_in": "r²SCAN+rVV10", "starting_structure": "a measured one from the Crystallography Open Database"}, "values": {"magnetic_order": "ferromagnetic", "kind_of_order_is_decided_in_this_method": false, "net_moment_μB_per_formula_unit": 1.0, "magnetisation_T": 0.032, "site_moments_μB": {"Cu": 0.67, "O1": 0.06, "N1": 0.05}, "list_of_orders": [{"order": "spins opposed in none of the Cu–Cu pairs at 5.54 Å, none at 8.54 Å and all at 8.82 Å", "energy_meV_per_magnetic_atom": 0.0}, {"order": "spins opposed in none of the Cu–Cu pairs at 5.54 Å, all at 8.54 Å and half at 8.82 Å", "energy_meV_per_magnetic_atom": 0.0}, {"order": "parallel spins", "energy_meV_per_magnetic_atom": 0}, {"order": "spins opposed in half of the Cu–Cu pairs at 5.54 Å, half at 8.54 Å and all at 8.82 Å", "energy_meV_per_magnetic_atom": 1.6}, {"order": "spins opposed in all of the Cu–Cu pairs at 5.54 Å, none at 8.54 Å and half at 8.82 Å", "energy_meV_per_magnetic_atom": 3.3}]}, "ground_state": {"method": "r²SCAN+rVV10", "program": "dft", "energy_above_hull_meV_per_atom": 217}, "notes_on_the_results": {"notes": ["By their coarse meshes of k-points, the list's energies can be several meV off.", "Its volume ends 6% smaller than in the measured structure from which it began. The calculation leaves out thermal and zero-point expansion.", "The magnetic order is undecided, since the lowest states are too close to rank with confidence. One of them has opposed spins and no net moment, and the values are for another.", "This is the lowest state found from ten collinear starts. The list's distances and energies, per Cu, are from rougher runs with fewer k-points, on the structure relaxed from parallel spins. With the full k-points, and relaxed only where that promised a gain, the best other state lies within 0.1 meV per Cu of it. In the rougher runs, an opposed order at +1.6 meV per Cu has a gap in r²SCAN+rVV10 that is 0.14 eV wider than parallel spins'. The list leaves out further states, from +1.6 up."]}}